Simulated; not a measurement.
{"formula": "Pd2AuBr6", "space_group": "C2/m", "property": "refractive index and optical absorption", "method": {"name": "r²SCAN+rVV10 by independent particles, moved to HSE06's gap, without excitons, local fields, phonons or spin–orbit coupling", "program": "dft", "known_error": "We have no test on magnets, and in our tests on 54 other crystals with direct gaps over 1.2 eV, it missed the refractive index measured below the gap by 3% on average."}, "notes": ["The onsets share the error of HSE06's gap. We have no test on such magnets, and in our tests on 44 magnetic insulators of 3d metals HSE06 missed the measured gap by 0.7 eV on average.", "The remaining notes are on the crystal's structure and ground state.", "Without a U, the gap in r²SCAN+rVV10 of a compound with moments on an open d shell can be several times too narrow.", "r²SCAN+rVV10 can choose the wrong magnetic order, or give one to a crystal that really has none."], "caution": "Some of these results are doubtful; see the notes after them.", "values": {"refractive_index_at_long_wavelengths": 2.61, "electronic_permittivity": 6.79, "refractive_index_at_589_nm": 2.79, "refractive_index_at_589_nm_by_polarisation": {"perpendicular to the ab plane": 2.35, "along a": 2.82, "along b": 3.14}, "birefringence_at_long_wavelengths": 0.488, "birefringence_at_589_nm": 0.788, "abbe_number": null, "onset_of_direct_absorption_at_1_per_μm_eV": 1.23, "onset_above_band_gap_eV": 0.18, "onset_of_direct_absorption_at_10_per_μm_eV": 1.29, "direct_absorption_at_589_nm_per_μm": 9.7, "efficiency_of_an_ideal_solar_cell_0.5_μm_thick_by_direct_absorption_percent": 27.4}, "structure": {"cell": {"a": 7.724, "b": 12.911, "c": 6.285, "beta": 119.3}, "sites": [["Pd", "4e", 0.25, 0.25, 0], ["Au", "2c", 0, 0, 0.5], ["Br", "4g", 0, 0.1349, 0], ["Br", "8j", 0.2265, 0.3611, 0.3026]], "relaxed_in": "r²SCAN+rVV10", "starting_structure": "a calculated one from the Alexandria database"}, "ground_state": {"method": "r²SCAN+rVV10", "program": "dft", "energy_above_hull_meV_per_atom": 84, "magnetic_order": "antiferromagnetic"}, "notes_on_the_results": {"notes": ["Every transition is moved up by 0.87 eV, which makes the least direct gap 1.16 eV, as in HSE06. The band gap in HSE06 is 1.05 eV, and without phonons nothing is absorbed between the two.", "The transition across r²SCAN+rVV10's least direct gap is weak: its Kane energy 2|p|²/m is 0.01 eV, as a mean over polarisations. The first transition at that point whose mean Kane energy is 1 eV or more lies 2.19 eV higher.", "Some polarisation reaches 1 per μm at 1.18 eV, and at 1.29 eV all of them do, a spread of 0.11 eV. The first polarisation lies along b and the last at 17° from c, 90° apart.", "Up to 8 eV, the mean ε₂, smoothed by 0.1 eV, has peaks of 7.0 at 1.4 eV, 4.1 at 2.5 eV, 5.4 at 3.2 eV and 3.7 at 5.6 eV.", "Light of 589 nm lies above the direct gap, so the index there is the real part of a complex one, which we haven't tested and which can change fast with the wavelength. The mean index doesn't rise from 656 nm to 486, where it is 2.52 and 2.42, so it has no Abbe number.", "Sunlight (AM1.5G) offers 45.4 mA/cm² above the band gap of 1.05 eV, of which a film 500 nm thick on a mirror, with no reflection at its front, absorbs 39.1 by direct transitions. With only the radiative loss of a perfect absorber with that gap, a film's efficiency would be 27.4%. That is as uncertain as the absorption near the edge.", "The shift exceeds the gap that it corrects, so the strength of the absorption near the edge is uncertain. Where that absorption is strong, the index is uncertain too, even at long wavelengths. In a magnet one shift for all transitions is crude, and those within an ion's own shell, which colour many such crystals, are missing. If p, d or f levels of Au form a band edge, spin–orbit coupling mixes them, which can brighten a weak or forbidden transition, though not one that parity forbids, and can shrink the spread between polarisations."]}, "run_times": {"this_property": ["HSE06 single point with band energies (18 atoms, 18 k-points, bands at 6 k-points, spin-polarised): 90 s on 16 vCPUs (Intel Xeon).", "r²SCAN+rVV10 single point with independent-particle optics (18 atoms, 196 k-points, 213 bands, k·p interpolation between the k-points, spin-polarised): 3.7 min on 16 vCPUs (Intel Xeon).", "r²SCAN+rVV10 single point with independent-particle optics (18 atoms, 196 k-points, 1 k-point for the optics, 44 empty bands, spin-polarised): 2.3 min on 16 vCPUs (Intel Xeon).", "Together these used 2.0 vCPU-hours."]}}